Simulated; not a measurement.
{"formula": "Ba2FeSbSe5", "space_group": "Pnma", "property": "Bader charges", "method": {"name": "r²SCAN+rVV10, with Bader's analysis of the density", "program": "our DFT code", "known_error": "In our tests on over 100 crystals, our DFT code's and VASP's mean charges of an element differed by 0.01 e in the median, and by about 0.3 e at most, in perchlorates, where our DFT code's match a calculation with all the electrons."}, "notes": ["Sites are numbered by element in the order of the structure's list, and are given only where an element's atoms differ by 0.05 e or more.", "A Bader charge is not an oxidation state: in a salt it's usually smaller, and in an alloy it also counts how the atoms share the space.", "Our own script averages the atoms' charges, and gives any maximum of the density on a bond between two like atoms of a non-metal or metalloid to those atoms.", "The values leave out spin–orbit coupling.", "The remaining notes are on the crystal's structure and ground state.", "Without a U, the gap in r²SCAN+rVV10 of a compound with moments on an open d shell can be several times too narrow.", "r²SCAN+rVV10 can choose the wrong magnetic order, or give one to a crystal that really has none."], "structure": {"cell": {"a": 12.644, "b": 9.13, "c": 9.201}, "sites": [["Ba", "8d", 0.1754, 0.0078, 0.121], ["Fe", "4c", 0.4023, 0.25, 0.3317], ["Sb", "4c", 0.4726, 0.25, 0.9853], ["Se", "4c", 0.0066, 0.25, 0.9598], ["Se", "4c", 0.2208, 0.25, 0.3895], ["Se", "4c", 0.2828, 0.25, 0.8808], ["Se", "8d", 0.0582, 0.5404, 0.6828]], "relaxed_in": "r²SCAN+rVV10", "starting_structure": "a calculated one from the Materials Cloud three-dimensional crystals database, as copied in the data set Massive Atomic Diversity"}, "values": {"mean_charges_e": {"Ba": 1.48, "Fe": 0.97, "Sb": 1.01, "Se": -0.99}, "charges_of_unlike_sites_e": {"Se1": -1.06, "Se2": -1.11, "Se3": -1.03, "Se4": -0.87}, "mean_basin_volumes_Å3": {"Ba": 27.5, "Fe": 12.7, "Sb": 24.4, "Se": 34.7}}, "ground_state": {"method": "r²SCAN+rVV10", "program": "our DFT code", "energy_above_hull_meV_per_atom": 0, "magnetic_order": "antiferromagnetic"}, "run_times": {"this_property": ["Our DFT code, r²SCAN+rVV10 single point with Bader charges (72 atoms, 16 k-points, spin-polarised): 32 min on 16 vCPUs (AMD EPYC)."]}}